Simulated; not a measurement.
{"formula": "K2Se", "space_group": "Fm-3m", "property": "an insulator's quasiparticle gap, as photoemission measures it", "method": {"name": "G₀W₀, starting from the crystal as relaxed in r²SCAN+rVV10", "program": "dft", "settings": {"start": "HSE06"}, "as_run": ["G₀W₀ from HSE06, by the DFT code, on the structure that r²SCAN+rVV10 relaxed in the DFT code, with the screening's full dependence on frequency and without spin–orbit coupling or phonons."], "by_quantity": ["band gap, least direct gap: G₀W₀ from HSE06"], "in_general": "One step of many-body perturbation theory corrects a starting functional's band edges for screened exchange and correlation. Excitons, phonons and spin–orbit coupling, which usually lower absorption edges, are left out. Started from r²SCAN it averaged 0.1 eV above 24 simple solids' measured gaps, and started from HSE06 0.3, scattering by 0.2. From r²SCAN, shallow filled d levels left gaps too narrow, by 1.4 eV in CuCl and 0.5 in ZnO, probably partly because our basis is incomplete. The DFT code calculates the quasiparticle levels. Our own scripts extrapolate them in plane waves and k-points, interpolate the corrections onto the crystal's denser bands, and for heavy atoms may estimate spin–orbit coupling from its effect in r²SCAN."}, "notes": ["G₀W₀ from HSE06, by the DFT code, on the structure that r²SCAN+rVV10 relaxed in the DFT code, with the screening's full dependence on frequency and without spin–orbit coupling or phonons."], "values": {"band_gap_by_G₀W₀_from_HSE06_in_eV": 4.35, "least_direct_gap_by_G₀W₀_from_HSE06_in_eV": 4.44, "excess_of_the_least_direct_gap_over_the_band_gap_by_G₀W₀_from_HSE06_in_eV": 0.09}, "structure": {"cell": {"a": 7.628}, "sites": [["K", "8c", 0.25, 0.25, 0.25], ["Se", "4a", 0, 0, 0]], "relaxed_in": "r²SCAN+rVV10", "starting_structure": "a measured one from the Crystallography Open Database"}, "notes_on_the_results": {"notes": ["Band gap by G₀W₀: 4.35 eV, indirect, from X to Γ. The least direct gap is 4.44 eV, at Γ.", "In HSE06, G₀W₀'s two edge states lie 3.06 eV apart. With bare exact exchange in place of HSE06's exchange and correlation they would lie 8.4 eV apart, so screening takes back 4.1 eV. The quasiparticles' weights Z are 0.79 at the top and 0.85 at the bottom.", "Convergence: 64 k-points, with the screening and the empty bands cut off at 100 eV, give an unconverged 4.18 eV. Extrapolating the mesh, from 27 and 64 points, changes that by −0.01 eV. Extrapolating the basis, by runs with harder PAW files and cutoffs of up to 400 eV on a coarser mesh, from r²SCAN, and by a remainder that is fitted to higher cutoffs in small cells, changes it by +0.18 eV. The numerical error is about ±0.10 eV, mostly from carrying the basis's effect from the coarser mesh to the edge states.", "Spin–orbit coupling narrows r²SCAN's gap by 0.09 eV."], "on_the_method": {"caveats": ["The numerical error is about ±0.10 eV, mostly from carrying the basis's effect from the coarser mesh to the edge states."], "uncertainty_of_the_calculation": {"band gap": "0.1 eV"}}}, "run_times": {"this_calculation": ["G₀W₀@HSE06 quasiparticle energies with their ground state, 2 runs (3 atoms, 269 bands, 100 eV screening cutoff): 48 s (3×3×3 k-mesh) and 2.0 min (4×4×4 k-mesh) on 4 vCPUs.", "G₀W₀@r²SCAN quasiparticle energies with their ground state, 4 runs (3 atoms, 4 k-points): from 5 s (269 bands, 100 eV screening cutoff) to 6.8 min (2,033 bands, 400 eV screening cutoff) on 4 vCPUs, summing to 8.8 min.", "r²SCAN+rVV10 single point with band energies (3 atoms, 5×5×5 k-mesh, bands at 3 k-points): 3 s on 4 vCPUs (Intel Xeon).", "r²SCAN single point, 2 runs (3 atoms): 1 s (7×7×7 k-mesh) and 2 s (5×5×5 k-mesh) on 4 vCPUs.", "r²SCAN single point with band energies, 2 runs (3 atoms, 5×5×5 k-mesh): 1 s (bands at 12 k-points) and 2 s (bands at 30 k-points) on 4 vCPUs.", "r²SCAN+SOC single point with band energies (3 atoms, 5×5×5 k-mesh, with a search for the band edges over many further k-points): 11 s on 4 vCPUs (AMD EPYC).", "Together these used 48 vCPU-minutes."]}}